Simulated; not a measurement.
{"formula": "Ba5Al", "space_group": "C2/m", "property": "relaxed structure and formation energy", "method": {"name": "r²SCAN", "program": "dft", "known_error": "On alloys and other crystals with few anions or none in our tests, it missed measured formation enthalpies by 0.05 eV per atom and volumes by 1.5% on average. Its competing phases and elements may have used any of our builds. Put on one zero, their energies agreed within 0.13 meV per atom in nine of ten, but about one magnetic run in fifty ended in another state."}, "notes": ["A learned potential took the relaxation's first steps, and DFT finished it. No distortion of lower symmetry was looked for, except any that an order of spins or orbitals brings, so the crystal may be unstable against one.", "The hull is built from a list of measured and predicted phases of these elements, in the same method. Most of those were relaxed by a learned potential and then loosely by DFT, which in a few left the potential's cell as it was.", "The states at the Fermi level are averaged over about 0.1 eV.", "A label such as Ba1 counts that element's sites, in the structure's order.", "The formation energy is relative to bcc Ba and fcc Al.", "Our list of phases has no other structure of this formula, so none was compared."], "caution": "Some of these results are doubtful; see the notes after them.", "values": {"formation_energy_eV_per_atom": -0.056, "energy_above_hull_meV_per_atom": 32, "cohesive_energy_eV_per_atom": 2.35, "band_gap_eV": 0.0, "states_at_fermi_level_per_eV_per_atom": 0.85, "unenhanced_sommerfeld_coefficient_mJ_per_K2_per_mol_of_atoms": 2.0, "density_g_per_cm3": 3.53, "volume_Å3_per_atom": 55.87, "magnetic_order": "ferromagnetic", "kind_of_order_is_decided_in_this_method": true, "net_moment_μB_per_formula_unit": 0.09, "dimensions_of_bonding": 3, "is_polar": false, "nearest_neighbours_Å": {"Ba–Al": 3.52, "Ba–Ba": 3.97}, "neighbours": {"Ba1": "12 Ba (6 at 4.38, 2 at 4.73 and 4 at 4.79 Å) [cuboctahedron]", "Ba2": "2 Al at 3.65 Å and 9 Ba at 3.97 to 4.79 Å", "Ba3": "2 Al at 3.52 Å (77° apart) and 8 Ba at 3.97 to 4.38 Å", "Al": "8 Ba (4 at 3.52 and 4 at 3.65 Å) [cube]"}, "lowest_mixture_of_other_formulas": [{"formula": "Ba", "share_of_atoms": 0.7}, {"formula": "Ba4Al5", "space_group": "P6_3/mmc", "share_of_atoms": 0.3, "formation_energy_eV_per_atom": -0.292, "structure_is_from": "the Materials Project"}], "energy_above_that_mixture_meV_per_atom": 32}, "structure": {"cell": {"a": 15.326, "b": 4.379, "c": 11.033, "beta": 115.11}, "sites": [["Ba", "2a", 0, 0, 0], ["Ba", "4i", 0.3395, 0, 0.234], ["Ba", "4i", 0.3751, 0, 0.6203], ["Al", "2c", 0, 0, 0.5]], "relaxed_in": "r²SCAN", "before_relaxation": {"source": "a calculated one from the Alexandria database", "space_group": "C2/m", "cell": {"a": 15.14, "b": 4.34, "c": 10.682, "beta": 113.3}, "sites": [["Ba", "2a", 0, 0, 0], ["Ba", "4i", 0.3413, 0, 0.2308], ["Ba", "4i", 0.3722, 0, 0.6259], ["Al", "2c", 0, 0, 0.5]]}}, "notes_on_the_results": {"notes": ["The relaxed crystal is itself among the listed phases, one from Alexandria.", "DFT often gives a metal weak moments that the real one lacks, so this one's may not be real."]}, "run_times": {"relaxation_and_ground_state": ["The learned potential PET-MAD, first guess at the structure, which DFT may not use (6 atoms): 10 s on 4 vCPUs (AMD EPYC).", "r²SCAN single point (6 atoms, 36 k-points, spin-polarised): 44 s on 4 vCPUs (Intel Xeon Platinum 8488C).", "r²SCAN relaxation, 2 runs (6 atoms, spin-polarised): 43 s (120 k-points, 7 steps) and 92 s (288 k-points, 5 steps) on 16 vCPUs.", "r²SCAN relaxation (6 atoms, 120 k-points, spin-polarised, 7 steps): 76 s on 4 vCPUs (AMD EPYC 9R45).", "r²SCAN relaxation (6 atoms, 288 k-points, spin-polarised, 5 steps): 5 s on one H100 GPU.", "r²SCAN single point, 2 runs: 17 s (6 atoms, 144 k-points, light settings) and 37 s (12 atoms, 16 k-points, spin-polarised) on 4 vCPUs.", "r²SCAN single point, 8 runs (spin-polarised, light settings): from 13 s (12 atoms, 72 k-points) to 92 s (24 atoms, 45 k-points) on 16 vCPUs, summing to 4.2 min.", "r²SCAN relaxation, 3 runs (12 atoms, spin-polarised): from 34 s (144 k-points, 2 steps) to 1.9 min (60 k-points, 7 steps) on 16 vCPUs, summing to 3.1 min.", "r²SCAN single point with band energies (6 atoms, 288 k-points, bands at 232 k-points, spin-polarised): 40 s on 16 vCPUs (AMD EPYC).", "Together these used 2.9 vCPU-hours and 5 s of an H100."]}}